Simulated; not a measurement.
{"formula": "CaCuO(AsO4)", "space_group": "P2_12_12_1", "property": "elastic stiffness", "method": {"name": "r²SCAN, from the stresses under strains of about 1% with the atoms relaxed, at 0 K", "program": "dft", "known_error": "In our tests of r²SCAN on semiconductors and insulators without moments, the bulk modulus was typically 6% from the measured one (167 crystals), and the shear modulus 4%, mostly too high (57)."}, "notes": ["The constants are the independent ones, in Voigt's notation, with x along a and y in the plane of a and b.", "The first three moduli are a polycrystal's, as Hill's means of Reuss's and Voigt's bounds, and they give the sound speeds and the Debye temperature. The hydrostatic bulk modulus is a single crystal's, in the limit of zero pressure. The minimum conductivity is Cahill's estimate of what vibrations alone would carry in the same solid fully disordered, at high temperature, and isn't the crystal's.", "An elastically stable crystal can still have unstable vibrations.", "The remaining notes are on the crystal's structure and ground state.", "In our tests on oxides and fluorides of Cu or Ag that is beyond divalent, the gap in r²SCAN was typically 45 to 65% narrower than HSE06's, which may itself be too wide."], "values": {"bulk_modulus_GPa": 62.8, "shear_modulus_GPa": 40.1, "young_modulus_GPa": 99.1, "poisson_ratio": 0.24, "elastically_stable": true, "elastic_constants_GPa": {"C11": 212, "C12": 50.0, "C13": 37.9, "C22": 85.7, "C23": 25.5, "C33": 95.0, "C44": 28.2, "C55": 42.7, "C66": 46.9}, "density_g_per_cm3": 4.28, "hydrostatic_bulk_modulus_GPa": 56.8, "bulk_modulus_bounds_GPa": [56.8, 68.9], "shear_modulus_bounds_GPa": [37.9, 42.2], "universal_anisotropy_index": 0.77, "bulk_over_shear_modulus": 1.57, "young_moduli_along_x_y_z_GPa": [177, 70.8, 84.5], "linear_compressibilities_along_x_y_z_per_TPa": [1.31, 8.62, 7.69], "longitudinal_sound_speed_km_per_s": 5.21, "transverse_sound_speed_km_per_s": 3.06, "mean_sound_speed_km_per_s": 3.39, "debye_temperature_K": 435, "minimum_lattice_thermal_conductivity_W_per_m_K": 1.2}, "structure": {"cell": {"a": 5.605, "b": 7.595, "c": 9.42}, "sites": [["Ca", "4a", 0.0187, 0.2069, 0.1702], ["Cu", "4a", 0.2481, 0.7498, 1], ["As", "4a", 0.0182, 0.5564, 0.695], ["O", "4a", 0.0019, 0.1394, 0.4171], ["O", "4a", 0.0022, 0.3538, 0.6027], ["O", "4a", 0.0803, 0.7128, 0.5753], ["O", "4a", 0.2456, 0.4606, 0.3022], ["O", "4a", 0.2476, 0.9308, 0.2314]], "relaxed_in": "r²SCAN", "starting_structure": "a calculated one from the Alexandria database"}, "ground_state": {"method": "r²SCAN", "program": "dft", "energy_above_hull_meV_per_atom": 71, "magnetic_order": "none"}, "run_times": {"this_property": ["r²SCAN relaxation in a fixed cell for the elastic constants, 7 runs (32 atoms, 144 k-points): from 69 s (2 steps) to 6.9 min (6 steps) on 16 vCPUs, summing to 24 min.", "r²SCAN single point for the elastic constants (32 atoms, 144 k-points): 27 s on 16 vCPUs (Intel Xeon).", "Together these used 6.4 vCPU-hours."]}}